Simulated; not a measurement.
{"title": "GeH₃C₄H₉(g) → GeH₂C₄H₉* + H*, at neighbouring atoms of two dimers in one row (bare Si and bare Si) on otherwise H-covered Si(001)-2×1", "sort": "dissociative adsorption", "process": "epitaxy on Si from the vapour, or its doping, pretreatment or contamination", "equation": "GeH₃C₄H₉(g) → GeH₂C₄H₉* + H*", "surface": "H-covered Si(001)-2×1: rows of dimers, eight to a cell. Each dangling bond bears H, except at the reacting site. The site is neighbouring atoms of two dimers in one row (Si and Si), which are bare. What it costs to uncover a site isn't counted. In the equation, * marks a group on the surface.", "molecules": ["isobutylgermane"], "series": [{"series": "dissociative adsorption, as the reaction changes (crystal: Si; face: (001)-2×1; cover of the other sites: H; at neighbouring atoms of two dimers in one row (bare Si and bare Si))", "what_changes": "the reaction", "here": "GeH₃C₄H₉(g) → GeH₂C₄H₉* + H*"}, {"series": "dissociative adsorption, as the cover of the other sites changes (reaction: GeH₃C₄H₉(g) → GeH₂C₄H₉* + H*; crystal: Si; face: (001)-2×1; at neighbouring atoms of two dimers in one row (bare Si and bare Si))", "what_changes": "the cover of the other sites", "here": "H"}, {"series": "dissociative adsorption, as the site changes (reaction: GeH₃C₄H₉(g) → GeH₂C₄H₉* + H*; crystal: Si; face: (001)-2×1; cover of the other sites: H)", "what_changes": "the site", "here": "at neighbouring atoms of two dimers in one row (bare Si and bare Si)"}], "method": {"slab": "The slab has 7 atomic layers, and was built at the bulk's r²SCAN+rVV10 lattice constants. Its lowest two layers are held, as is the underside's ending of H. The top's reconstruction and cover were chosen, and weren't tested against others. For this record DFT relaxed all but the 64 held atoms of the slab's 158 (Si₁₁₂H₄₆), in a periodic cell of 15.37 by 15.37 Å at 90° (2.36 nm²) that is 27.5 Å high.", "dft": "Plane-wave PAW DFT in our DFT code, with a cutoff of 510 eV (around which the plane waves fade out), the single k-point (0.25, 0.25), Gaussian smearing of 0.02 eV and a dipole correction. Each gas is one molecule in a box, at the same cutoff. Structures were converged on r²SCAN+rVV10's own forces, to 0.03 eV/Å unless a doubt says otherwise, by our optimiser, in which a learned potential only chooses the next point. Each energy is then a single point with a search for lower electronic states, magnetic ones included. The values in HSE06-D3(BJ), rev-vdW-DF2 and RPBE are such single points on r²SCAN+rVV10's structures, and not those methods' own minima or saddles. RPBE has no dispersion term, so can put a state that dispersion binds, as it does a large adsorbed molecule, far too high.", "search": "Paths were searched with the potential PET-MAD (PET-MAD-S 1.6, learned from r²SCAN without spin), with D3(BJ) added. From 2 choices of reacting atoms it relaxed 112 poses with the bonds half made, tried to climb from 16 of them to saddles, and drove the bonds from 10 other starts, and found 9 paths, repeats included. 3 of the lowest paths were then tried in DFT. The record gives one that runs downhill from the gas if there is one, and otherwise the lowest, preferring those without side reactions. Each saddle has a negative curvature in DFT, and was followed down on both sides. A lower path, or another reaction altogether, may exist. Any barrier between the gas and the path's start wasn't searched for in DFT.", "zero_point_terms": "They are harmonic, from the vibrations of 16 atoms at and around the reacting bonds, with all the others held. Each is for r²SCAN+rVV10's own states, and needn't suit a method whose value is between others. None is given for a value whose free molecule isn't wholly among those atoms."}, "known_errors": ["This sort of step missed our check against measurements. Against 3 measured activation energies of hydrides' and HCl's sticking on Si(001) and Ge(001), with zero-point terms added and the lowest of our mechanisms for each, r²SCAN+rVV10 was off by 0.33 eV on average (98% of their mean size), and too low in each. On the same structures the error was 0.26 eV (77%) in HSE06-D3(BJ), 0.21 eV (62%) in rev-vdW-DF2, 0.19 eV (57%) in RPBE. An apparent activation energy of sticking is only a rough measure of the saddle's energy from the gas.", "In 94 random steps of this kind, a second search with two to four times the tries found a path more than 0.1 eV lower, or one with no barrier, in 6, where barriers averaged 1.0 eV. Six slower ones hadn't ended, and neither search can find a mechanism that wasn't among its routes.", "On our structures, mostly of non-metals, VASP's single points repeated 133 of r²SCAN+rVV10's barriers to 0.008 eV on average (1% of their mean size), and 159 reaction energies to 0.012 eV (1%). A finer k-mesh moved such values by under 0.01 eV on average (under 1%), and by 0.17 eV at most.", "Energies are electronic ones, extrapolated to no smearing, with no zero-point, thermal or entropy terms and no spin–orbit coupling. They hold for this slab and coverage, and the slab's size wasn't varied for this case."], "doubts": ["Some of these results are doubtful; see the notes after them."], "reacting_bonds": {"site_and_mechanism": "GeH₂C₄H₉ goes to a surface Si atom and H to the other", "bonds_to_form": ["Ge159–Si11", "H173–Si15"], "bonds_to_break": ["Ge159–H173"]}, "outcome": "One saddle was found on the path.", "values": [{"quantity": "barrier", "definition": "The energy of the saddle less that of the path's start.", "eV": {"r²SCAN+rVV10": 0.11, "HSE06-D3(BJ)": 0.16, "rev-vdW-DF2": 0.07, "RPBE": 0.0}, "agreement": "The slab's 3 methods with dispersion span 0.09 eV, or 82% of r²SCAN+rVV10's value.", "zero_point_term_to_add_eV": {"r²SCAN+rVV10": -0.04}}, {"quantity": "saddle's energy from the gas", "definition": "The energy of the saddle less that of the reactants apart. It's negative where the saddle lies below the gas's level.", "eV": {"r²SCAN+rVV10": -0.42, "HSE06-D3(BJ)": -0.56, "rev-vdW-DF2": -0.64, "RPBE": 0.09}, "agreement": "The slab's 3 methods with dispersion agree on the sign, and span 0.22 eV, or 52% of r²SCAN+rVV10's value. RPBE, without dispersion, has the opposite sign to r²SCAN+rVV10."}, {"quantity": "reverse barrier", "definition": "The energy of the saddle less that of the path's end.", "eV": {"r²SCAN+rVV10": 2.37, "HSE06-D3(BJ)": 2.4, "rev-vdW-DF2": 2.14, "RPBE": 2.12}, "agreement": "The slab's 3 methods with dispersion span 0.26 eV, or 11% of r²SCAN+rVV10's value.", "zero_point_term_to_add_eV": {"r²SCAN+rVV10": -0.07}}, {"quantity": "largest rise", "definition": "Each method's own largest rise from one state to a later one, between the reactants and the products, among the states that it calculated. In r²SCAN+rVV10 it's from the path's start to the saddle.", "eV": {"r²SCAN+rVV10": 0.11, "HSE06-D3(BJ)": 0.16, "rev-vdW-DF2": 0.07, "RPBE": 0.09}, "agreement": "The slab's 3 methods with dispersion span 0.09 eV, or 82% of r²SCAN+rVV10's value.", "zero_point_term_to_add_eV": {"r²SCAN+rVV10": -0.04}}, {"quantity": "adsorption energy", "definition": "The energy of the path's start less that of the reactants apart. It's negative where the gas binds, before it reacts. Only places near the reacting sites were searched.", "eV": {"r²SCAN+rVV10": -0.53, "HSE06-D3(BJ)": -0.72, "rev-vdW-DF2": -0.71, "RPBE": 0.09}, "agreement": "The slab's 3 methods with dispersion agree on the sign, and span 0.19 eV, or 36% of r²SCAN+rVV10's value. RPBE, without dispersion, has the opposite sign to r²SCAN+rVV10."}, {"quantity": "reaction energy", "definition": "The energy of the path's end less that of the reactants apart. It's negative where the step releases energy. The product is the minimum in which this path ends, and may not be the lowest.", "eV": {"r²SCAN+rVV10": -2.79, "HSE06-D3(BJ)": -2.96, "rev-vdW-DF2": -2.78, "RPBE": -2.04}, "agreement": "The slab's 3 methods with dispersion agree on the sign, and span 0.18 eV, or 6% of r²SCAN+rVV10's value. RPBE, without dispersion, has the same sign as r²SCAN+rVV10."}], "notes": ["Where two minima follow each other on the path, the saddle between them wasn't located. They can differ in conformation or in bonding.", "No rate is given, since the barrier or the vibrations that were calculated don't support one."], "states": {"about": "All of these are r²SCAN+rVV10's, unless a key names another method. An atom's number is its place in the cell, and a bonded neighbour is any atom within about 1.3 times the sum of the covalent radii, which at a saddle can be a mere contact. Energies count from the surface before the step, with any arriving gas far away. An imaginary wavenumber is from DFT's curvature along a direction that the optimiser's model gave, so its size is a lower limit. Stiff vibrations are the harmonic ones above 1300 cm⁻¹, of the atoms around the reacting bonds alone. Bader's charges are left out where their basins were doubtful, and on a slab with covalent bonds between like atoms, where their signs can mislead. Löwdin's are on another scale, and are too positive by the electrons that their orbitals miss, as their mean shows. Atoms' moments are Hirshfeld's. A slab's gap and edges are those of the whole thin slab at its k-points, surface states and underside included, so they aren't the material's own. Those points omit Γ, so they can overstate even the slab's gap, and serve only to compare states. Where a molecule has no bound empty level, its LUMO is a state of its box. The dipole is the whole cell's, and is positive where its positive end is on top.", "in_order": [{"state": "the surface before the step", "is": "a minimum", "stiff_vibrations_per_cm": [2157, 2160], "bonded_neighbours_Å": {"Si11": "Si27 2.34, Si23 2.34, Si12 2.40", "Si15": "Si31 2.34, Si27 2.34, Si16 2.40"}, "loewdin_charges_e": {"Si11": 0.03, "Si15": 0.02, "mean of all atoms": 0.04}, "moments_muB": {"cell": 0.0, "Si15": -0.57, "Si11": 0.57}, "gap_eV": {"r²SCAN+rVV10": 1.24, "HSE06-D3(BJ)": 1.55}, "band_edges_from_the_vacuum_eV": {"r²SCAN+rVV10": {"highest_filled": -5.13, "lowest_empty": -3.89}, "HSE06-D3(BJ)": {"highest_filled": -5.3, "lowest_empty": -3.74}}, "dipole_e_Å": 0.19}, {"state": "the arriving gas", "is": "a molecule of GeC₄H₁₂", "lengths_Å": {"Ge159–H173": 1.53}, "stiff_vibrations_per_cm": [1446, 2127, 2136, 2138, 3015, 3064], "bonded_neighbours_Å": {"Ge159": "H175 1.53, H173 1.53, H174 1.53, C160 1.96", "H173": "Ge159 1.53"}, "loewdin_charges_e": {"Ge159": 0.52, "H173": -0.05, "mean of all atoms": 0.03}, "homo_lumo_gap_eV": {"r²SCAN+rVV10": 7.05, "HSE06-D3(BJ)": 7.29}}, {"state": "the path's start", "is": "a minimum", "energy_eV": -0.53, "lengths_Å": {"Ge159–Si11": 4.09, "H173–Si15": 1.71, "Ge159–H173": 1.65}, "stiff_vibrations_per_cm": [1431, 1629, 2130, 2136, 2154, 2173, 3032, 3096], "bonded_neighbours_Å": {"Si11": "Si27 2.38, Si23 2.39, Si12 2.44", "Si15": "H173 1.71, Si27 2.33, Si31 2.34, Si16 2.40", "Ge159": "H174 1.52, H175 1.53, H173 1.65, C160 1.95", "H173": "Ge159 1.65, Si15 1.71"}, "loewdin_charges_e": {"Si11": -0.27, "Si15": 0.22, "Ge159": 0.66, "H173": -0.06, "mean of all atoms": 0.04}, "gap_eV": {"r²SCAN+rVV10": 1.17, "HSE06-D3(BJ)": 1.58}, "dipole_e_Å": 0.73}, {"state": "the saddle", "is": "a saddle", "energy_eV": -0.42, "lengths_Å": {"Ge159–Si11": 3.42, "H173–Si15": 1.72, "Ge159–H173": 1.72}, "angles_deg": {"H173–Ge159–Si11": 70, "Ge159–H173–Si15": 152}, "imaginary_wavenumber_per_cm": 41, "stiff_vibrations_per_cm": [1417, 1440, 2077, 2124, 2135, 2155, 3028, 3097], "bonded_neighbours_Å": {"Si11": "Si27 2.35, Si23 2.39, Si12 2.43", "Si15": "H173 1.72, Si27 2.32, Si31 2.36, Si16 2.40", "Ge159": "H174 1.53, H175 1.54, H173 1.72, C160 1.96", "H173": "Ge159 1.72, Si15 1.72"}, "loewdin_charges_e": {"Si11": -0.18, "Si15": 0.19, "Ge159": 0.57, "H173": -0.08, "mean of all atoms": 0.04}, "gap_eV": {"r²SCAN+rVV10": 1.1, "HSE06-D3(BJ)": 1.43}, "dipole_e_Å": 0.57}, {"state": "intermediate 1", "is": "a minimum", "energy_eV": -2.77, "lengths_Å": {"Ge159–Si11": 2.39, "H173–Si15": 1.49, "Ge159–H173": 3.7}, "stiff_vibrations_per_cm": [1444, 2085, 2093, 2149, 2155, 2162, 3015, 3062], "bonded_neighbours_Å": {"Si11": "Si23 2.36, Si27 2.36, Si12 2.41, Ge159 2.39", "Si15": "H173 1.49, Si31 2.36, Si27 2.36, Si16 2.41", "Ge159": "H175 1.53, H174 1.53, C160 1.97, Si11 2.39", "H173": "Si15 1.49"}, "loewdin_charges_e": {"Si11": 0.03, "Si15": 0.15, "Ge159": 0.4, "H173": -0.04, "mean of all atoms": 0.04}, "gap_eV": {"r²SCAN+rVV10": 1.97, "HSE06-D3(BJ)": 2.43}, "dipole_e_Å": 0.33}, {"state": "the path's end", "is": "a minimum", "energy_eV": -2.79, "lengths_Å": {"Ge159–Si11": 2.39, "H173–Si15": 1.49, "Ge159–H173": 3.96}, "stiff_vibrations_per_cm": [1443, 2091, 2101, 2151, 2155, 2159, 3017, 3064], "bonded_neighbours_Å": {"Si11": "Si23 2.36, Si27 2.36, Si12 2.41, Ge159 2.39", "Si15": "H173 1.49, Si31 2.36, Si27 2.36, Si16 2.41", "Ge159": "H175 1.53, H174 1.53, C160 1.96, Si11 2.39", "H173": "Si15 1.49"}, "loewdin_charges_e": {"Si11": 0.02, "Si15": 0.14, "Ge159": 0.4, "H173": -0.05, "mean of all atoms": 0.04}, "gap_eV": {"r²SCAN+rVV10": 1.97, "HSE06-D3(BJ)": 2.43}, "dipole_e_Å": 0.36}]}, "structures": {"about": "Positions in Å of the reacting groups and the atoms that hold them, with the vacuum along +z. The slab is periodic in its plane, so two bonded atoms may be printed a cell apart. The minima and saddles are r²SCAN+rVV10's.", "the path's start": "Si11 8.27 7.69 15.30; Si12 10.70 7.68 15.02; Si15 8.48 11.47 14.68; Si16 10.87 11.51 14.94; Si23 7.82 5.87 13.82; Si27 7.82 9.44 13.75; Si31 7.77 13.49 13.75; Ge159 6.66 11.01 17.07; C160 7.11 9.75 18.48; C161 6.03 8.67 18.58; C162 6.45 7.60 19.58; H163 5.70 6.81 19.65; H164 7.40 7.14 19.29; H165 6.57 8.03 20.58; C166 4.67 9.27 18.94; H167 3.91 8.49 19.02; H168 4.72 9.78 19.91; H169 4.32 9.99 18.20; H170 5.95 8.19 17.60; H171 8.07 9.31 18.23; H172 7.21 10.30 19.42; H173 8.09 11.42 16.35; H174 5.83 10.43 15.94; H175 6.19 12.41 17.47", "the saddle": "Si11 8.32 7.78 15.16; Si12 10.74 7.70 15.00; Si15 8.45 11.43 14.77; Si16 10.84 11.50 14.95; Si23 7.80 5.86 13.83; Si27 7.81 9.50 13.65; Si31 7.76 13.47 13.80; Ge159 6.91 10.00 17.36; C160 7.52 8.66 18.66; C161 6.73 7.36 18.53; C162 7.48 6.21 19.20; H163 6.93 5.28 19.12; H164 8.47 6.07 18.75; H165 7.63 6.42 20.27; C166 5.32 7.50 19.09; H167 4.74 6.59 18.93; H168 5.36 7.69 20.17; H169 4.78 8.33 18.62; H170 6.66 7.11 17.46; H171 8.58 8.51 18.50; H172 7.38 9.10 19.66; H173 8.00 10.81 16.31; H174 5.75 9.59 16.46; H175 6.55 11.32 18.04", "the path's end": "Si11 8.38 7.69 15.01; Si12 10.79 7.69 14.99; Si15 8.40 11.53 14.99; Si16 10.81 11.53 14.99; Si23 7.80 5.77 13.76; Si27 7.80 9.60 13.76; Si31 7.80 13.45 13.77; Ge159 7.45 7.68 17.21; C160 8.87 7.39 18.53; C161 9.55 6.02 18.44; C162 10.90 6.04 19.15; H163 11.41 5.08 19.07; H164 11.56 6.80 18.72; H165 10.77 6.27 20.21; C166 8.67 4.92 19.01; H167 9.14 3.94 18.87; H168 8.52 5.08 20.08; H169 7.69 4.89 18.53; H170 9.74 5.80 17.38; H171 9.59 8.20 18.37; H172 8.45 7.54 19.53; H173 7.87 11.53 16.38; H174 6.37 6.59 17.29; H175 6.76 9.02 17.47"}, "notes_on_the_results": {"doubts": ["At the saddle none of the step's own bonds is clearly forming or breaking: each is either well beyond a bond's length or little changed by the unstable mode, in which H175 moves most. So it's either a very loose saddle or that of another motion on the way, such as a group's turning. Values that rest on it are this path's, and a better path may lie lower."]}, "run_times": ["relaxations with the learned potential PET-MAD and D3(BJ) (158 atoms): 51 s on 8 vCPUs (AMD EPYC).", "r²SCAN+rVV10 relaxation in our DFT code, with the learned potential PET-MAD choosing the steps, 8 runs (158 to 175 atoms): 43 to 727 s each on 16 vCPUs (AMD EPYC, Intel Xeon).", "r²SCAN+rVV10 single point in our DFT code, with a search for lower electronic states, 12 runs (158 to 175 atoms): 172 to 554 s each on 16 vCPUs (AMD EPYC, Intel Xeon, Intel Xeon Platinum 8259CL).", "search for the step's paths with the learned potential PET-MAD and D3(BJ) (175 atoms): 2,655 s on 16 vCPUs (AMD EPYC).", "r²SCAN+rVV10 relaxation of a molecule in our DFT code, with the learned potential PET-MAD choosing the steps (17 atoms): 28 s on 8 vCPUs (AMD EPYC).", "r²SCAN+rVV10 single point of a molecule in our DFT code, with a search for lower electronic states (17 atoms): 31 s on 8 vCPUs (AMD EPYC).", "r²SCAN+rVV10 search for saddles and their ends in our DFT code, with the learned potential PET-MAD choosing the steps (175 atoms): 9,895 s on 16 vCPUs (Intel Xeon).", "rev-vdW-DF2 single point of a molecule in our DFT code, with a search for lower electronic states (17 atoms): 20 s on 8 vCPUs (AMD EPYC).", "RPBE single point of a molecule in our DFT code, with a search for lower electronic states (17 atoms): 12 s on 8 vCPUs (AMD EPYC).", "HSE06-D3(BJ) single point of a molecule in our DFT code, with a search for lower electronic states (17 atoms): 27 s on 8 vCPUs (AMD EPYC).", "rev-vdW-DF2 single point in our DFT code, with a search for lower electronic states (158 atoms): 150 s on 16 vCPUs (AMD EPYC).", "RPBE single point in our DFT code, with a search for lower electronic states (158 atoms): 111 s on 16 vCPUs (AMD EPYC).", "HSE06-D3(BJ) single point in our DFT code, with a search for lower electronic states (158 atoms): 21 s on one H200.", "rev-vdW-DF2 single points on 4 structures in our DFT code, with a search for lower electronic states (175 atoms): 405 s on 16 vCPUs (AMD EPYC).", "RPBE single points on 4 structures in our DFT code, with a search for lower electronic states (175 atoms): 434 s on 16 vCPUs (Intel Xeon 6975P-C).", "HSE06-D3(BJ) single points on 4 structures in our DFT code, with a search for lower electronic states (175 atoms): 3,328 s on 16 vCPUs (Intel Xeon).", "r²SCAN+rVV10 force constants by finite differences in our DFT code, 5 runs (158 to 175 atoms): 1,741 to 2,082 s each on 16 vCPUs (AMD EPYC, Intel Xeon).", "r²SCAN+rVV10 force constants by finite differences in our DFT code (17 atoms): 189 s on 8 vCPUs (AMD EPYC)."]}